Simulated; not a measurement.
{"formula": "Tl3PO3S", "space_group": "P6_3", "property": "effective masses", "method": {"name": "r²SCAN+rVV10 without spin–orbit coupling or phonons, as the bare bands' conductivity masses, averaged over each edge's carriers at 300 K", "program": "The DFT code and BoltzTraP2 26.3.1", "known_error": "Without spin–orbit coupling, masses in compounds of Tl, Pb, Bi, Po or At can be far off, and in our tests on two lead chalcogenides were about four times the measured ones or more."}, "notes": ["A carrier's mass is the harmonic mean over directions.", "The distance to the next band is the least at one k-point, among the states within 0.1 eV of the edge.", "Spin–orbit coupling on its heavy atoms can change the masses markedly.", "Coordinates of k are in the reciprocal axes of the conventional cell.", "The remaining notes are on the crystal's structure and ground state.", "The gap in r²SCAN+rVV10 is typically 20 to 30% too narrow, by our tests.", "With spin–orbit coupling a gap in r²SCAN+rVV10 is usually too narrow, so it needn't be nearer the real one than the gap without."], "values": {"electron_mass_mₑ": 0.61, "electron_masses_by_direction_mₑ": {"in the ab plane": 0.68, "along c": 0.52}, "electron_density_of_states_mass_mₑ": 0.61, "effective_density_of_conduction_states_at_300_K_per_cm3": 1.2e+19, "conduction_bottom_at": "Γ", "distance_to_the_next_conduction_band_eV": 0.46, "hole_mass_mₑ": 1.5, "hole_masses_by_direction_mₑ": {"in the ab plane": 1.5, "along c": 1.6}, "hole_density_of_states_mass_mₑ": 3.1, "effective_density_of_valence_states_at_300_K_per_cm3": 1.4e+20, "valence_top_at": "near k = (0, 0, 0.25)", "distance_to_the_next_valence_band_eV": 0.07}, "structure": {"cell": {"a": 8.413, "c": 5.664}, "sites": [["Tl", "6c", 0.07, 0.3277, 0], ["P", "2b", "1/3", "2/3", 0.6035], ["O", "6c", 0.1328, 0.5657, 0.6867], ["S", "2b", "1/3", "2/3", 0.2359]], "relaxed_in": "r²SCAN+rVV10", "starting_structure": "a calculated one, made by putting other elements into a structure from the Materials Project or the Crystallography Open Database and relaxing it with the learned potential PET-OMat"}, "ground_state": {"method": "r²SCAN+rVV10", "program": "dft", "energy_above_hull_meV_per_atom": 44, "magnetic_order": "none"}, "run_times": {"this_property": ["r²SCAN+rVV10 single point with band energies, 6 runs (16 atoms, 36 k-points): from 10 s (bands at 173 k-points) to 49 s (bands at 320 k-points) on 16 vCPUs, summing to 2.3 min.", "r²SCAN+rVV10 single point with band energies (16 atoms, 36 k-points, bands at 1 k-point): 5 s on 4 vCPUs (AMD EPYC).", "BoltzTraP2, band interpolation and Boltzmann transport (16 atoms, 6 bands, 407 irreducible k-points): 18 s on 4 vCPUs (AMD EPYC).", "Together these used 38 vCPU-minutes."]}}